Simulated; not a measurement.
{"formula": "Ag2ZnF4", "space_group": "Pbam", "property": "electronic permittivity and Born charges", "method": {"name": "HSE06 perturbation theory, with the ions held, on the structure from r²SCAN", "program": "dft", "known_error": "In our tests of HSE06 on 19 crystals without moments, the electronic permittivity was typically 2% from the measured one, and at worst 35% too low."}, "notes": ["The indices and the reflectance, at normal incidence, hold well below the gap and above the vibrations, and the polarisability is by Clausius and Mossotti's relation. A single permittivity is a mean over directions, and the single index and the reflectance follow from the mean electronic permittivity. The principal indices are listed lowest first, and the birefringence is their spread.", "Tensors have x along a and y in the plane of a and b, and a Born tensor is that of the atom at its site's listed position, with a row for each direction of the field. An element's sites are numbered in the structure's order.", "The structure's stability wasn't tested in HSE06.", "The remaining notes are on the crystal's structure and ground state.", "r²SCAN puts Cu's and Ag's filled d levels too high, so such a compound's gap is typically 1 to 2 eV too narrow, and can close."], "caution": "Some of these results are doubtful; see the notes after them.", "values": {"electronic_permittivity": 2.9, "refractive_index": 1.7, "principal_refractive_indices": [1.696, 1.705, 1.709], "birefringence": 0.013, "reflectance_below_the_gap": 0.068, "electronic_polarisability_Å3_per_formula_unit": 8.51, "electronic_permittivity_tensor": [[2.91, 0, 0], [0, 2.88, 0], [0, 0, 2.92]], "born_charges_e": [{"site": "Ag", "mean": 1.37, "tensor": [[1.69, 0.08, 0], [0.05, 1.27, 0], [0, 0, 1.16]]}, {"site": "Zn", "mean": 2.3, "tensor": [[2.23, -0.15, 0], [-0.18, 2.27, 0], [0, 0, 2.4]]}, {"site": "F1", "mean": -1.26, "tensor": [[-1.48, -0.09, 0], [-0.08, -1.12, 0], [0, 0, -1.17]]}, {"site": "F2", "mean": -1.27, "tensor": [[-1.33, -0.03, 0], [-0.1, -1.28, 0], [0, 0, -1.2]]}]}, "structure": {"cell": {"a": 6.201, "b": 9.509, "c": 3.115}, "sites": [["Ag", "4g", 0.0485, 0.343, 0], ["Zn", "2b", 0, 0, 0.5], ["F", "4g", 0.1947, 0.0622, 0], ["F", "4h", 0.15, 0.8157, 0.5]], "relaxed_in": "r²SCAN", "starting_structure": "a calculated one from the Open Quantum Materials Database"}, "ground_state": {"method": "r²SCAN", "program": "dft", "energy_above_hull_meV_per_atom": 0, "magnetic_order": "none"}, "notes_on_the_results": {"notes": ["Where the gap without exact exchange is narrow or closed, as it is here, HSE06's electronic permittivity can be far off."]}, "run_times": {"this_property": ["HSE06 single point (14 atoms, 48 k-points): 21 s on 16 vCPUs (Intel Xeon).", "HSE06 DFPT permittivity and Born charges with their ground state (14 atoms, 48 k-points, further k-points of its own for the field's response): 1.8 min on 16 vCPUs (Intel Xeon).", "Together these used 34 vCPU-minutes."]}}